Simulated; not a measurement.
{"formula": "Zn2Ga", "space_group": "Pnma", "property": "Bader charges", "method": {"name": "r²SCAN, with Bader's analysis of the density", "program": "our DFT code", "known_error": "In our tests on over 100 crystals, our DFT code's and VASP's mean charges of an element differed by 0.01 e in the median, and by about 0.3 e at most, in perchlorates, where our DFT code's match a calculation with all the electrons."}, "notes": ["A Bader charge is not an oxidation state: in a salt it's usually smaller, and in an alloy it also counts how the atoms share the space.", "Our own script averages the atoms' charges, and gives any maximum of the density on a bond between two like atoms of a non-metal or metalloid to those atoms.", "Electrons between the atoms, as in an electride, count as an atom's unless the density has a maximum there."], "caution": "The crystal's structure or ground state is in some doubt; see the notes after the results.", "structure": {"cell": {"a": 6.772, "b": 3.816, "c": 7.404}, "sites": [["Zn", "4c", 0.1073, 0.25, 0.0844], ["Zn", "4c", 0.119, 0.25, 0.7475], ["Ga", "4c", 0.1508, 0.25, 0.4172]], "relaxed_in": "r²SCAN", "starting_structure": "a calculated one from the Alexandria database"}, "values": {"mean_charges_e": {"Zn": 0.04, "Ga": -0.07}, "mean_basin_volumes_Å3": {"Zn": 15.1, "Ga": 17.6}}, "ground_state": {"method": "r²SCAN", "program": "our DFT code", "energy_above_hull_meV_per_atom": 55, "magnetic_order": "none"}, "notes_on_the_results": {"notes": ["The remaining notes are on the crystal's structure and ground state.", "The crystal's relaxation moved far from the starting structure."]}, "run_times": {"this_property": ["Our DFT code, r²SCAN single point with Bader charges (12 atoms, 450 k-points): 52 s on 4 vCPUs (AMD EPYC)."]}}